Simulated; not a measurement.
{"formula": "Ti6FeRu5", "space_group": "Immm", "property": "optical response and colour of a metal", "method": {"name": "r²SCAN", "program": "dft", "known_error": "In our tests on 21 metals, its reflectance near 633 nm missed the measured one by 4 percentage points in the median, but by 19 to 28 in copper, TiN and AuAl₂, and in an earlier test by 38 in VN."}, "notes": ["The spectrum is that of independent particles, without local fields or spin–orbit coupling. The free electrons' damping isn't calculated, but taken as 0.1 eV. The transitions between bands are smeared by 0.1 eV, and their lifetimes, which would smooth peaks and dips, are left out.", "A reflectance is a flat surface's at normal incidence, and the colour is that of its mirror reflection in daylight. They and ε are means over polarisations. The film is free-standing and has that mean ε, and the sunlight is AM1.5G. The sphere is far smaller than the wavelength, and a value for a range is a mean over photon energy.", "The lowest plasmon is taken as the first energy at which ε₁ rises through zero with an ε₂ under 2, or under 5 if that zero is sharp. The strongest peak of energy loss can lie far higher. Over 8 eV ε₁ often grazes zero, so the plasmon can be many eV wide, and another zero could have counted. Its energy hasn't been tested against measurement.", "The remaining notes are on the crystal's structure and ground state.", "r²SCAN puts the magnetic metals Cr, Fe and Co too low in energy beside many of their compounds, so one that has been made can seem unstable, most of all where that element is among its competing phases."], "values": {"unscreened_plasma_energy_of_free_electrons_eV": 4.33, "least_unscreened_plasma_energy_over_polarisations_eV": 4.15, "polarisation_of_plasmon_and_onset": "none, as they are those of the mean ε", "lowest_plasmon_eV": 10.78, "interband_onset_eV": null, "reflectance_percent": {"450 nm": 62, "550 nm": 60, "633 nm": 58, "650 nm": 58}, "permittivity_at_633_nm": {"ε1": 24, "ε2": 35}, "interband_ε2": {"0.5 eV": 16, "0.75 eV": 16, "1 eV": 15, "1.25 eV": 16, "1.5 eV": 21, "2 eV": 35, "3 eV": 27, "5 eV": 14}, "colour_CIELAB": {"L*": 82, "a*": -1, "b*": -2, "C*": 2}, "sunlight_absorbed_by_an_opaque_piece_percent": 44, "daylight_through_a_10_nm_film_percent": 10, "width_of_hyperbolic_range_eV": 0.0, "absorption_of_a_small_sphere_in_water_um2_per_um3": {"400 to 700 nm": 6.5, "700 to 1350 nm": 2.6}, "mean_interband_ε2_from_800_to_2500_nm": 17}, "structure": {"cell": {"a": 4.31, "b": 6.1, "c": 12.926}, "sites": [["Ti", "4g", 0, 0.2461, 0], ["Ti", "8l", 0, 0.2521, 0.3351], ["Fe", "2b", 0, 0.5, 0.5], ["Ru", "2c", 0.5, 0.5, 0], ["Ru", "4i", 0, 0, 0.1655], ["Ru", "4j", 0.5, 0, 0.3332]], "relaxed_in": "r²SCAN", "starting_structure": "a calculated one from the Alexandria database"}, "ground_state": {"method": "r²SCAN", "program": "dft", "energy_above_hull_meV_per_atom": 9, "magnetic_order": "none"}, "notes_on_the_results": {"notes": ["The free electrons' plasma energy is 4.33 eV (4.4 along a, 4.4 along b and 4.1 along c). The mean ε₁ first rises through zero at 0.78 eV, but with an ε₂ of 20 that is too damped to count as a plasmon. The lowest zero that is sharp, or has little loss, is the plasmon at 10.78 eV.", "Up to 8 eV, the mean ε₂ of the transitions between bands has a local peak of 42 at 2.5 eV. It is already over 1 at 0.3 eV, the lowest energy that is looked at, so no onset is given. A clear window, in which it stays under 1 just above the plasmon, is looked for only where the plasmon lies under 5 eV.", "Between 0.5 and 5 eV, a small sphere of it in water absorbs with its most prominent peak at 0.80 eV, where its cross-section for each volume is 4.2 μm² per μm³ and ε is 1.2 + 19i for the polarisation that absorbs most. By 5 eV that cross-section has risen further, to 31. The sphere's plasmon needs ε₁ near −3.5 and a small ε₂.", "From 2.97 eV to 3.07 eV, ε₁ is negative for one polarisation and positive for another, and that is the widest of several such stretches. But to count as hyperbolic it has to be larger in size than ε₂ in both, and no such range is 0.05 eV wide. Within that stretch it comes nearest at 3.05 eV, where ε is −0.37 + 26i along a, 0.10 + 27i along b and 0.36 + 27i along c."]}, "run_times": {"this_property": ["r²SCAN single point with independent-particle optics (12 atoms, 360 k-points, 180-point k-mesh for the optics, 198 bands, k·p interpolation between the k-points): 4.7 min on 4 vCPUs (AMD EPYC)."]}}